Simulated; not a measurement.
{"formula": "Rb4Pa3PuS12", "space_group": "Im-3m", "property": "relaxed structure and formation energy", "method": {"name": "r²SCAN+rVV10", "program": "dft", "known_error": "On compounds of Pa to Cm in our tests, with or without rVV10, it missed over 50 measured formation enthalpies by 0.07 to 0.08 eV per atom and 147 volumes by 2.2% on average."}, "notes": ["A learned potential took the relaxation's first steps, and DFT finished it. No distortion of lower symmetry was looked for, except any that an order of spins or orbitals brings, so the crystal may be unstable against one.", "The values with spin–orbit coupling rest on a further run, with no atom moved and the spins started along c. All the others leave it out. With Pa to Cm we haven't tested the coupling's effect on the formation energy against measurement, and it can differ much between functionals and between programs.", "The hull is built from a list of measured and predicted phases of these elements, in the same method. Most of those were relaxed by a learned potential and then loosely by DFT, which in a few left the potential's cell as it was.", "In our tests the cohesive energies of Th to Cm missed by up to 1 eV per atom.", "The density takes Pu's mass number as 244.", "A label such as S1 counts that element's sites, in the structure's order.", "Our list of phases has no other structure of this formula, so none was compared.", "Few compounds of Pa have been made, so a missing competing phase is likelier than usual.", "A partly filled 5f shell has several states in r²SCAN, and a calculation can end in one that is up to 0.1 eV per atom above the lowest, with another gap and another ranking of the magnetic orders.", "The moments on plutonium are the spins alone, without the orbital moment, which opposes the spin and is usually as large or larger. The real moments on plutonium, and their order, may be quite different, or they may vanish.", "Protactinium and plutonium have no stable isotopes, so this crystal is radioactive.", "r²SCAN+rVV10 can choose the wrong magnetic order, or give one to a crystal that really has none."], "caution": "Some of these results are doubtful; see the notes after them.", "values": {"formation_energy_eV_per_atom": -1.704, "energy_above_hull_meV_per_atom": 56, "cohesive_energy_eV_per_atom": 4.93, "band_gap_eV": 0.21, "density_g_per_cm3": 4.87, "volume_Å3_per_atom": 28.39, "magnetic_order": "antiferromagnetic", "kind_of_order_is_decided_in_this_method": true, "net_moment_μB_per_formula_unit": 0.0, "formation_energy_with_spin_orbit_eV_per_atom": -1.723, "band_gap_with_spin_orbit_eV": 0.18, "dimensions_of_bonding": 3, "is_polar": false, "nearest_neighbours_Å": {"Pu–S": 2.6, "Pa–S": 2.61, "Rb–S": 3.69}, "neighbours": {"Rb": "12 S at 3.69 Å [RbS₁₂ cuboctahedron]", "Pa": "6 S (4 at 2.61 and 2 at 2.62 Å) [PaS₆ octahedron]", "Pu": "6 S at 2.60 Å [PuS₆ octahedron]", "S1": "2 Pa at 2.61 Å (180° apart) and 4 Rb at 3.69 Å", "S2": "1 Pu at 2.60 Å, 1 Pa at 2.62 Å and 4 Rb at 3.69 Å"}, "lowest_mixture_of_other_formulas": [{"formula": "RbPaS3", "space_group": "Pm-3m", "share_of_atoms": 0.675, "formation_energy_eV_per_atom": -1.804, "structure_is_from": "OQMD"}, {"formula": "RbPu2S6", "space_group": "Immm", "share_of_atoms": 0.18, "formation_energy_eV_per_atom": -1.566, "structure_is_by_analogy": true}, {"formula": "Rb3PaS4", "space_group": "P2/c", "share_of_atoms": 0.12, "formation_energy_eV_per_atom": -1.719, "structure_is_by_analogy": true}, {"formula": "Pu2S3", "space_group": "Pnma", "share_of_atoms": 0.025, "formation_energy_eV_per_atom": -2.157, "structure_is_by_analogy": true}], "energy_above_that_mixture_meV_per_atom": 56}, "structure": {"cell": {"a": 10.433}, "sites": [["Rb", "8c", 0.25, 0.25, 0.25], ["Pa", "6b", 0, 0.5, 0.5], ["Pu", "2a", 0, 0, 0], ["S", "12d", 0.25, 0, 0.5], ["S", "12e", 0.2491, 0, 0]], "relaxed_in": "r²SCAN+rVV10", "before_relaxation": {"source": "a calculated one from the Alexandria database", "space_group": "Im-3m", "cell": {"a": 10.526}, "sites": [["Rb", "8c", 0.25, 0.25, 0.25], ["Pa", "6b", 0, 0.5, 0.5], ["Pu", "2a", 0, 0, 0], ["S", "12d", 0.25, 0, 0.5], ["S", "12e", 0.2504, 0, 0]]}}, "notes_on_the_results": {"notes": ["Through its 6 S, Pa shares corners with 4 Pa (Pa–S–Pa 180°) and 2 Pu. Through its 6 S, Pu shares corners with 6 Pa. That count leaves out Rb.", "The formation energy is relative to bcc Rb, tetragonal Pa, distorted δ-Pu (not its usual form, antiferromagnetic in r²SCAN+rVV10, unlike the real metal) and orthorhombic S₈.", "Whether the band gap is direct is left open, since the calculated cell, of 40 atoms, is nearly 8 copies of a smaller one, whose bands it folds together. r²SCAN puts the filled 5f levels of plutonium too high and the empty ones too low, so the real gap may be much wider than r²SCAN's.", "Spin–orbit coupling changes the gap by at most a third, and on average narrows the direct gaps by under a third of the least one, so the bands are taken not to be inverted by it. Its band edges weren't searched for again with spin–orbit coupling, so its gap with that may be too wide."]}, "run_times": {"relaxation_and_ground_state": ["The learned potential PET-OMat, first guess at the structure, which DFT may not use (20 atoms): 11 s on 4 vCPUs (AMD EPYC).", "r²SCAN+rVV10 single point, 2 runs (20 atoms, spin-polarised): 75 s (32 k-points, light settings) and 1.9 min (3×3×3 k-mesh) on 4 vCPUs (Intel Xeon).", "r²SCAN+rVV10 single point, 4 runs (spin-polarised): from 73 s (20 atoms, 4×4×4 k-mesh) to 2.7 min (40 atoms, 32 k-points) on 16 vCPUs (Intel Xeon), summing to 7.4 min.", "r²SCAN+rVV10 relaxation (20 atoms, 32 k-points, spin-polarised, 5 steps): 5.6 min on 16 vCPUs (Intel Xeon).", "r²SCAN+rVV10 single point with band energies, 4 runs (40 atoms, spin-polarised): from 3.5 min (16 k-points, bands at 11 k-points) to 12 min (32 k-points, bands at 24 k-points) on 16 vCPUs (Intel Xeon), summing to 28 min.", "r²SCAN+rVV10+SOC single point with band energies (40 atoms, 16 k-points, bands at 11 k-points): 29 min on 16 vCPUs (Intel Xeon).", "Together these used 19 vCPU-hours."]}}